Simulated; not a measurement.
{"about": "The threshold displacement energy is the least kinetic energy that one atom of a crystal has to be given for a defect to be left behind. It decides which ions and electrons damage the crystal in plasma etching, ion implantation and electron microscopy, and it depends strongly on the direction of the kick.", "case": "Si, bonded to 3 N and 1 O, in Si2N2O (sinoite structure), kicked in one direction (random direction 5, along [−0.25 0.69 1], 46° from pointing at a bonded neighbour)", "series": ["Displacing Si, bonded to 3 N and 1 O, in Si2N2O (sinoite structure), as the kick's direction (indexed in axes of about 8.9, 5.5 and 4.8 Å) changes", "Displacing an atom A, bonded to 3 X and 1 Z, in crystals A2X2Z of the sinoite structure, with the kick's direction fixed (random direction 5, along [−0.25 0.69 1], 46° from pointing at a bonded neighbour), as the crystal changes"], "method": "Born–Oppenheimer molecular dynamics in r²SCAN, in VASP (plane waves to 400 eV, the PAW files Si_GW, N_GW_new, O_GW_new, the Γ point alone, no spin, and Gaussian smearing of 0.1 eV), in a cell of 200 atoms at the lattice constants of r²SCAN. One atom of the relaxed crystal is given the kick, and our own velocity Verlet integrator moves the atoms on VASP's forces. Friction on the half of the atoms that lie farthest from the kick stands in for the rest of the crystal. A trajectory ends once every atom is back on a site of its own element, though not necessarily its first one, or once the damage has stopped changing. What is left is then relaxed, and counts as damage if an atom is still out of place and the cell lies over 0.5 eV above the perfect one. The kick is raised in strides of 20%, or more while no atom gets far, and the first stride that leaves damage is halved. Where an atom first went over 1.8 bonds and came back, at under two thirds of the threshold, the kicks 9.5% on either side are tried too.", "limits": "The nuclei are classical and start at rest, with no thermal or zero-point motion, which would blur the threshold. The electrons stay in their lowest state without spin, so excited states and doping play no part. The cell as a whole is neutral, though a vacancy and an interstitial in it can take opposite charges. Damage counts as lasting if it's still there at the end, however small the barrier to its healing, so much of it may not survive at room temperature. A stronger kick doesn't always leave more damage, and a narrow window of damage can be missed between the kicks that were tried, or below them.", "tests_of_the_method": "The cell's size, the friction and the rules for ending a trajectory were tested without DFT, on 180 thresholds in eight classical models of Si, diamond, SiC, GaN, CdTe, quartz and MgO, against longer runs in cells of about 4,000 atoms with no friction, and with the damage relaxed in both. Of the thresholds for any damage, 60% were the same and 86% within 20%, but 8% differed by over a factor of 1.5, and those for a vacancy and an interstitial did about as well. In the same models a search in steps of 9.5% found a lower window of damage in a tenth of the cases, a median 30% lower. The PAW files' errors at short range are from two free atoms' energy in r²SCAN, in VASP at 400 eV, less that with all electrons, in PySCF. Of 24 relaxed vacancy–interstitial pairs that were drawn at random (in Al2O3, AlN, GaAs, Ge, MgO, Si3N4, SiC, SiGe, SiO2), and run for 0.5 ps at about 250 K, 24 lasted. ", "lab_check": "In oxides this method missed its check against measurements. It sets r²SCAN's least threshold for a vacancy and an interstitial, over 10 to 16 directions, against one study's least threshold for each atom, as measured by irradiation with electrons: Al in Al2O3, 16.4 against 18 eV (−9%, Radiation Effects 74, 181 (1983)); O in Al2O3, 21.6 against 76 eV (−72%, Radiation Effects 74, 181 (1983)); O in MgO, 19.7 against 49 eV (−60%, J. Chem. Phys. 90, 807 (1989)). Other measurements for O in Al2O3 run from 40 to 90 eV. The median error is 60%, against a pass mark of 25%. Of the 3 pairs whose measured values differ by a factor of 1.5 or more, 3 are in the right order, against a mark of 80%, and the error in their log ratios is 81% of those ratios' size, against a mark of 50%. That is 3 of the 6 atoms that were planned, and the rest were left out for their cost and their little use in chips. Our damage may be among any element and has to last only a picosecond or less, whereas a measurement is put down to one element, and sees only defects that last far longer. The cause of the miss isn't known. These lowest pairs were each run for 0.5 ps at about 280 K and at 890 K. That of O in Al2O3 healed in one of its two runs, but the next lowest, at 23.7 eV, lasted, as did the other two.", "crystal_in_r²SCAN": {"name": "Si2N2O (sinoite structure)", "axes_in_which_directions_are_indexed_Å": {"a": [8.882, 0.0, 0.0], "b": [0.0, 5.493, 0.0], "c": [0.0, 0.0, 4.853]}, "volume_per_atom_Å³": 11.84, "masses_Da": {"Si": 28.08, "N": 14.01, "O": 16.0}, "shortest_distance_between_the_supercell's_images_Å": 14.3, "the_struck_atom's_bonds_Å": {"O": [1.63], "N": [1.72, 1.72, 1.73]}, "the_struck_atom's_Bader_charge": 3.12, "mean_Bader_charges": {"Si": 3.12, "N": -2.3, "O": -1.63}}, "direction": {"name": "random direction 5, along [−0.25 0.69 1], 46° from pointing at a bonded neighbour", "unit_vector": [-0.341, 0.58, 0.74], "atoms_near_its_line": [{"element": "O", "ahead_Å": 0.14, "aside_Å": 1.62}, {"element": "N", "ahead_Å": 1.2, "aside_Å": 1.23}, {"element": "Si", "ahead_Å": 2.76, "aside_Å": 1.02}, {"element": "O", "ahead_Å": 3.31, "aside_Å": 0.53}]}, "threshold_displacement_energy_in_r²SCAN": {"for_any_lasting_damage": {"eV": 44.8, "between_eV": [42.8, 46.9]}, "for_a_vacancy_and_an_interstitial": {"eV": 44.8, "between_eV": [42.8, 46.9]}, "about": "Each is the middle of the two kicks that it lies between. The second needs an empty site: one that is left over when as many sites as possible are each given an atom of their own, within 0.8 of their shortest bond, or 0.65 for an atom of another element that has a nearer site. In this open network, an atom with up to four neighbours also fills its first site while it keeps half of them, and has no bond to its own element. And a left-over site with up to four neighbours counts as empty only if the changes in all the atoms' coordination numbers, taken without sign and with 2 more for each bond between anions, add up to more than its own number of neighbours. Otherwise the network is taken to have only switched bonds. The second is usually sought up to three times the first, or 153 eV. The first also counts switched bonds and swapped atoms, if they cost over 0.5 eV. Either counts damage among any of the crystal's elements, and not only the struck one."}, "kicks_tried_in_r²SCAN": [{"kick_eV": 11.9, "outcome": "no damage: the crystal healed", "farthest_move_of_the_struck_atom_Å": 1.6, "most_kinetic_energy_of_another_atom_eV": 1.9, "fs": 138, "steps": 52, "drift_in_energy_as_percent_of_the_kick": 2.4}, {"kick_eV": 14.3, "outcome": "no damage: the crystal healed", "farthest_move_of_the_struck_atom_Å": 1.72, "most_kinetic_energy_of_another_atom_eV": 1.8, "fs": 139, "steps": 53, "drift_in_energy_as_percent_of_the_kick": 1.8}, {"kick_eV": 17.2, "outcome": "no damage: the crystal healed", "farthest_move_of_the_struck_atom_Å": 1.84, "most_kinetic_energy_of_another_atom_eV": 1.5, "fs": 155, "steps": 58, "drift_in_energy_as_percent_of_the_kick": 1.8}, {"kick_eV": 20.6, "outcome": "no damage: the crystal healed", "farthest_move_of_the_struck_atom_Å": 2.04, "most_kinetic_energy_of_another_atom_eV": 1.8, "fs": 163, "steps": 65, "drift_in_energy_as_percent_of_the_kick": 1.2}, {"kick_eV": 24.8, "outcome": "no damage: the crystal healed", "farthest_move_of_the_struck_atom_Å": 2.37, "most_kinetic_energy_of_another_atom_eV": 2.3, "fs": 176, "steps": 77, "drift_in_energy_as_percent_of_the_kick": 0.6}, {"kick_eV": 29.7, "outcome": "no damage: the crystal healed", "farthest_move_of_the_struck_atom_Å": 2.62, "most_kinetic_energy_of_another_atom_eV": 2.8, "fs": 181, "steps": 89, "drift_in_energy_as_percent_of_the_kick": 0.2}, {"kick_eV": 35.7, "outcome": "no damage: the crystal healed", "farthest_move_of_the_struck_atom_Å": 2.81, "most_kinetic_energy_of_another_atom_eV": 4.9, "fs": 193, "steps": 97, "drift_in_energy_as_percent_of_the_kick": 0.3}, {"kick_eV": 42.8, "outcome": "no damage: the crystal healed", "farthest_move_of_the_struck_atom_Å": 2.95, "most_kinetic_energy_of_another_atom_eV": 8.1, "fs": 224, "steps": 115, "drift_in_energy_as_percent_of_the_kick": 0.1}, {"kick_eV": 46.9, "outcome": "damage (empty sites: 1 O; atoms between sites or sharing one: 1 O)", "farthest_move_of_the_struck_atom_Å": 3.05, "most_kinetic_energy_of_another_atom_eV": 10.4, "stored_energy_eV": 8.22, "fs": 388, "steps": 170, "drift_in_energy_as_percent_of_the_kick": -0.8}, {"kick_eV": 51.4, "outcome": "damage (empty sites: 1 O; atoms between sites or sharing one: 1 O)", "farthest_move_of_the_struck_atom_Å": 3.08, "most_kinetic_energy_of_another_atom_eV": 13.0, "stored_energy_eV": 7.47, "fs": 397, "steps": 179, "drift_in_energy_as_percent_of_the_kick": -0.3}], "course_of_the_weakest_damaging_kick_in_r²SCAN": {"kick_eV": 46.9, "columns": ["fs", "the struck atom's distance from its site, Å", "its kinetic energy, eV", "the cell's potential energy, eV"], "rows": [[3.77, 0.66, 40.32, 6.24], [5.06, 0.87, 37.03, 8.68], [7.79, 1.28, 31.88, 11.68], [10.75, 1.69, 25.43, 16.69], [16.8, 2.26, 8.15, 22.89], [25.04, 2.48, 5.75, 22.46], [37.13, 2.7, 4.58, 30.91], [54.69, 2.95, 1.77, 33.54], [82.48, 2.97, 0.37, 33.05], [122.83, 2.48, 1.13, 30.76], [184.75, 0.65, 2.1, 25.21], [275.48, 0.13, 0.18, 21.56]], "highest_potential_energy": {"eV": 35.39, "as_percent_of_the_kick": 75, "fs": 58.8, "the_struck_atom's_distance_from_its_site_Å": 2.99}, "most_kinetic_energy_of_another_atom": {"element": "O", "eV": 10.39, "fs": 20.0}, "closest_approaches_Å": {"N–N": 2.24, "N–O": 1.32, "N–Si": 1.36, "O–O": 2.19, "O–Si": 1.22, "Si–Si": 1.75}, "error_of_the_PAW_files_for_two_free_atoms_that_close_as_percent_of_the_kick": {"N–O": 0.1, "N–Si": 0.1, "O–Si": 0.1, "Si–Si": 0.0}}, "what_it_leaves_in_r²SCAN": {"kick_eV": 46.9, "the_struck_atom_ends": "on its own site, 0.0 Å from its start", "empty_sites": [{"element": "O", "from_the_struck_atom's_site_Å": 3.35}], "atoms_out_of_place": 1, "those_atoms": [{"atom": "another O (number 59)", "moved_Å": 2.72, "nearest_site": "N", "from_that_site_Å": 1.52, "from_the_nearest_empty_site_or_its_periodic_image_Å": 2.72, "neighbours_Å": [["N", 1.51], ["Si", 1.75]]}], "atoms_that_took_a_like_atom's_site": 0, "stored_energy_eV": 8.22, "stored_as_percent_of_the_kick": 18}, "energies_by_method": {"about": "Single points in VASP, without spin, on the r²SCAN structures from the kick of 46.9 eV, each less the perfect cell's energy in the same method. They show how far the methods agree on the energies behind the threshold, and aren't thresholds themselves.", "potential_energy_of_its_highest_frame": {"r²SCAN": {"eV": 35.39}, "PBEsol": {"eV": 32.81, "percent_over_r²SCAN": -7.3}, "RPBE": {"eV": 33.36, "percent_over_r²SCAN": -5.7}, "HSE06": {"eV": 35.38, "percent_over_r²SCAN": 0.0}, "with_other_settings": {"r²SCAN on four k-points": {"eV": 35.4, "percent_over_r²SCAN": 0.0}}, "the_methods_agree_on_its_sign": true}, "energy_stored_in_the_relaxed_damage": {"r²SCAN": {"eV": 8.22}, "PBEsol": {"eV": 7.47, "percent_over_r²SCAN": -9.1}, "RPBE": {"eV": 7.54, "percent_over_r²SCAN": -8.2}, "HSE06": {"eV": 8.14, "percent_over_r²SCAN": -0.9}, "with_other_settings": {"r²SCAN on four k-points": {"eV": 8.22, "percent_over_r²SCAN": 0.0}}, "the_methods_agree_on_its_sign": true}, "spin": "In r²SCAN, a start from parallel moments on the atoms around the damage finds no lower state with spin."}, "projectiles_from_r²SCAN's_threshold_for_any_damage": {"about": "The least energy with which each could hand a free atom of this element 44.8 eV, in one head-on collision. These aren't a real ion's thresholds: it loses energy on its way in and pushes on several atoms at once, but in a compound can hand on more by way of another element's atom.", "ions_eV": {"H": 335.0, "He": 103.0, "B": 55.8, "F": 46.5, "Ar": 46.2, "As": 56.5, "Xe": 77.2}, "electron_keV": 409.0}, "structures": {"about": "Lengths are in Å, positions are Cartesian, and atoms are counted from 0.", "primitive_cell": {"symbols": ["Si", "Si", "Si", "Si", "N", "N", "N", "N", "O", "O"], "cell": [[4.4412, -2.7465, 0.0], [4.4412, 2.7465, 0.0], [0.0, 0.0, 4.8528]], "positions": [[1.5688, -0.8306, 0.0012], [7.3137, 0.8306, 2.4276], [7.3137, -0.8306, 0.0012], [1.5688, 0.8306, 2.4276], [1.9322, -0.6825, 1.6759], [6.9502, 0.6825, 4.1023], [6.9502, -0.6825, 1.6759], [1.9322, 0.6825, 4.1023], [4.4412, 1.5741, 4.5989], [4.4412, -1.5741, 2.1725]]}, "struck_atom_of_the_primitive_cell": 0, "supercell_in_primitive_vectors": [[2, 0, 2], [-2, -1, 1], [2, -2, -2]], "struck_atom_of_the_supercell": {"number": 0, "starts_at": [-7.313, -0.829, 4.854]}, "supercell_after_the_kick_of_46.9_eV": {"symbols": ["Si", "Si", "Si", "Si", "N", "N", "N", "N", "O", "O", "Si", "Si", "Si", "Si", "N", "N", "N", "N", "O", "O", "Si", "Si", "Si", "Si", "N", "N", "N", "N", "O", "O", "Si", "Si", "Si", "Si", "N", "N", "N", "N", "O", "O", "Si", "Si", "Si", "Si", "N", "N", "N", "N", "O", "O", "Si", "Si", "Si", "Si", "N", "N", "N", "N", "O", "O", "Si", "Si", "Si", "Si", "N", "N", "N", "N", "O", "O", "Si", "Si", "Si", "Si", "N", "N", "N", "N", "O", "O", "Si", "Si", "Si", "Si", "N", "N", "N", "N", "O", "O", "Si", "Si", "Si", "Si", "N", "N", "N", "N", "O", "O", "Si", "Si", "Si", "Si", "N", "N", "N", "N", "O", "O", "Si", "Si", "Si", "Si", "N", "N", "N", "N", "O", "O", "Si", "Si", "Si", "Si", "N", "N", "N", "N", "O", "O", "Si", "Si", "Si", "Si", "N", "N", "N", "N", "O", "O", "Si", "Si", "Si", "Si", "N", "N", "N", "N", "O", "O", "Si", "Si", "Si", "Si", "N", "N", "N", "N", "O", "O", "Si", "Si", "Si", "Si", "N", "N", "N", "N", "O", "O", "Si", "Si", "Si", "Si", "N", "N", "N", "N", "O", "O", "Si", "Si", "Si", "Si", "N", "N", "N", "N", "O", "O", "Si", "Si", "Si", "Si", "N", "N", "N", "N", "O", "O"], "cell": [[8.8825, -5.4931, 9.7056], [-13.3237, 2.7465, 4.8528], [0.0, -10.9861, -9.7056]], "positions": [[-7.34, -0.86, 4.85], [-1.55, 0.83, 7.28], [-1.48, -0.81, 4.85], [-7.62, 0.8, 7.3], [-7.06, -0.7, 6.54], [-1.94, 0.7, 8.95], [-1.89, -0.69, 6.52], [-7.08, 0.68, 8.97], [-4.5, 1.53, 9.42], [-4.46, -1.52, 7.01], [-7.27, -6.28, 0.01], [-1.53, -4.66, 2.43], [-1.59, -6.34, -0.01], [-7.29, -4.65, 2.44], [-6.94, -6.17, 1.68], [-1.9, -4.81, 4.11], [-1.92, -6.17, 1.67], [-6.92, -4.8, 4.11], [-4.41, -3.89, 4.58], [-4.45, -7.06, 2.15], [-2.82, -3.56, 0.01], [3.08, -1.97, 2.49], [2.87, -3.6, -0.01], [-2.83, -1.91, 2.44], [-2.46, -3.42, 1.68], [2.38, -2.34, 4.05], [2.59, -3.46, 1.67], [-2.42, -2.06, 4.11], [0.11, -1.04, 4.57], [0.04, -4.3, 2.17], [-2.83, -3.56, 4.85], [2.88, -1.96, 7.28], [2.86, -3.73, 4.88], [-2.88, -1.89, 7.27], [-2.51, -3.41, 6.53], [2.5, -2.09, 8.96], [2.52, -3.49, 6.55], [-2.53, -2.05, 8.95], [0.0, -1.17, 9.43], [0.0, -4.33, 7.03], [-2.87, -3.56, 9.7], [2.86, -1.94, 12.13], [2.87, -3.6, 9.71], [-2.86, -1.91, 12.14], [-2.51, -3.42, 11.38], [2.5, -2.09, 13.81], [2.5, -3.45, 11.39], [-2.48, -2.06, 13.81], [0.01, -1.17, 14.26], [-0.01, -4.36, 11.83], [1.65, -0.83, 0.03], [7.2, 0.78, 2.42], [7.23, -0.86, 0.04], [1.64, 0.85, 2.34], [2.12, -0.68, 1.69], [6.88, 0.66, 4.1], [6.69, -0.7, 1.68], [2.04, 0.81, 4.06], [4.47, 1.85, 4.58], [3.17, -0.19, 4.14], [-2.91, -9.09, -4.83], [2.88, -7.39, -2.41], [2.92, -8.9, -4.82], [-2.94, -7.44, -2.43], [-2.5, -8.93, -3.17], [2.51, -7.56, -0.75], [2.52, -8.9, -3.17], [-2.58, -7.55, -0.75], [-0.02, -6.72, -0.28], [0.02, -9.82, -2.69], [-2.93, -9.08, -0.01], [2.87, -7.42, 2.42], [2.88, -9.08, -0.02], [-2.88, -7.4, 2.41], [-2.53, -8.92, 1.66], [2.5, -7.61, 4.09], [2.53, -8.94, 1.66], [-2.55, -7.54, 4.09], [-0.03, -6.76, 4.61], [0.01, -9.79, 2.17], [-2.88, -9.06, 4.84], [2.89, -7.42, 7.28], [2.89, -9.1, 4.84], [-2.89, -7.39, 7.27], [-2.5, -8.89, 6.51], [2.51, -7.56, 8.96], [2.54, -8.93, 6.52], [-2.56, -7.52, 8.96], [-0.02, -6.68, 9.48], [0.02, -9.76, 7.09], [1.51, -6.27, -4.84], [7.35, -4.66, -2.41], [7.36, -6.31, -4.84], [1.54, -4.67, -2.43], [1.93, -6.17, -3.18], [6.97, -4.81, -0.74], [6.99, -6.18, -3.17], [1.89, -4.81, -0.75], [4.43, -3.97, -0.32], [4.45, -7.05, -2.67], [1.54, -6.34, 0.0], [7.29, -4.63, 2.42], [7.34, -6.32, 0.01], [1.6, -4.67, 2.43], [1.92, -6.2, 1.67], [6.97, -4.8, 4.1], [6.97, -6.17, 1.68], [1.93, -4.94, 4.1], [4.43, -4.06, 4.63], [4.44, -7.05, 2.18], [1.54, -6.41, 4.86], [7.33, -4.66, 7.28], [7.32, -6.32, 4.85], [1.56, -4.7, 7.29], [1.91, -6.22, 6.53], [6.97, -4.81, 8.96], [6.97, -6.17, 6.53], [1.93, -4.84, 8.97], [4.45, -3.93, 9.47], [4.46, -7.04, 7.07], [1.56, -6.35, 9.72], [7.34, -4.66, 12.15], [7.36, -6.31, 9.72], [1.56, -4.69, 12.12], [1.95, -6.2, 11.39], [6.94, -4.8, 13.81], [6.98, -6.16, 11.39], [1.89, -4.83, 13.8], [4.38, -3.95, 14.42], [4.48, -7.06, 11.92], [5.98, -3.61, 4.87], [11.76, -1.9, 7.26], [11.75, -3.57, 4.84], [6.01, -1.93, 7.29], [6.38, -3.44, 6.53], [11.39, -2.04, 8.93], [11.4, -3.42, 6.52], [6.37, -2.07, 8.96], [8.87, -1.19, 9.46], [8.9, -4.3, 7.04], [1.74, -11.92, -4.88], [7.31, -10.17, -2.43], [7.25, -11.85, -4.87], [1.59, -10.19, -2.45], [1.95, -11.71, -3.18], [6.96, -10.31, -0.75], [6.94, -11.68, -3.18], [1.95, -10.32, -0.77], [4.45, -9.4, -0.29], [4.44, -12.6, -2.67], [1.57, -11.83, -0.01], [7.29, -10.16, 2.43], [7.31, -11.82, 0.01], [1.58, -10.17, 2.42], [1.92, -11.69, 1.67], [6.94, -10.3, 4.1], [6.93, -11.67, 1.68], [1.95, -10.32, 4.09], [4.45, -9.43, 4.58], [4.43, -12.6, 2.15], [1.57, -11.82, 4.84], [7.28, -10.17, 7.27], [7.25, -11.82, 4.86], [1.6, -10.15, 7.29], [1.9, -11.66, 6.53], [6.96, -10.31, 8.96], [6.84, -11.67, 6.53], [2.04, -10.3, 8.94], [4.49, -9.36, 9.46], [4.35, -12.72, 6.99], [6.02, -9.06, 0.0], [11.75, -7.4, 2.43], [11.74, -9.08, 0.0], [6.01, -7.4, 2.43], [6.36, -8.92, 1.68], [11.4, -7.54, 4.11], [11.37, -8.9, 1.67], [6.37, -7.55, 4.1], [8.89, -6.67, 4.58], [8.86, -9.81, 2.16], [6.01, -9.06, 4.85], [11.75, -7.42, 7.27], [11.74, -9.06, 4.86], [6.03, -7.4, 7.29], [6.36, -8.91, 6.53], [11.42, -7.57, 8.95], [11.35, -8.92, 6.53], [6.45, -7.55, 8.95], [8.95, -6.63, 9.54], [8.85, -9.88, 6.98], [6.02, -14.57, 0.01], [11.77, -12.85, 2.42], [11.78, -14.53, -0.04], [6.0, -12.91, 2.43], [6.41, -14.42, 1.68], [11.33, -12.97, 4.08], [11.43, -14.36, 1.64], [6.32, -13.06, 4.11], [8.83, -12.15, 4.64], [8.94, -15.33, 2.21]]}}, "run_times": ["r²SCAN relaxation of the crystal's own cell in VASP (10 atoms): 422 s on 16 vCPUs (Intel Xeon).", "r²SCAN relaxation in VASP (200 atoms): 617 s on 32 vCPUs (Intel Xeon).", "a leg of a r²SCAN trajectory in VASP, 24 runs (200 atoms): 294 to 3,744 s each on 32 vCPUs (AMD EPYC, Intel Xeon).", "r²SCAN relaxation after a trajectory, in VASP, 2 runs (200 atoms): 1,006 to 1,135 s each on 32 vCPUs (AMD EPYC, Intel Xeon).", "single points in VASP (r²SCAN, PBEsol, RPBE), 3 runs (200 atoms): 315 to 352 s each on 32 vCPUs (AMD EPYC, Intel Xeon).", "single point in VASP (r²SCAN), 4 runs (200 atoms): 266 to 1,044 s each on 32 vCPUs (AMD EPYC, Intel Xeon).", "single points in VASP (r²SCAN, HSE06), 3 runs (200 atoms): 1,273 to 2,055 s each on 32 vCPUs (AMD EPYC).", "r²SCAN single point in VASP, with Bader's charges by critic2 (200 atoms): 233 s on 32 vCPUs (AMD EPYC)."]}